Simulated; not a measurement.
{"formula": "BiSI", "space_group": "Pnma", "property": "relaxed structure and ground state", "method": {"name": "OFR2", "program": "VASP 6.6.1", "in_general": "The crystal is relaxed with density functional theory in VASP, a plane-wave PAW code, using OFR2, a meta-GGA functional that takes the density's Laplacian in place of the orbitals' kinetic energy, with spin. DFT starts from a learned potential's guess (PET-MAD or PET-OMat) where that lies near the starting structure, and from the starting structure too where the guess goes far. A few collinear magnetic orders are tried wherever a moment survives, and the relaxation keeps the starting symmetry unless such an order lowers it. All this is at 0 K, for perfectly ordered crystals, without zero-point energy, spin–orbit coupling, a Hubbard U or long-range dispersion forces. VASP gives the energies, forces and stresses, and our own optimiser moves the atoms and the cell, with the stress corrected for the finite cutoff. In our tests 14 of 17 magnets with up to four atoms gave a result, for 4 to 38 core-hours each, and most larger ones hadn't after three hours on 16 CPUs. Its stress missed its energy's slope by enough to move the volumes of elemental H, Mn and Fe by 4 to 5%, and its forces on Zr were noisy by up to 0.08 eV/Å. Two elements that it doesn't take here converged in it to energies that seem too low by over 0.1 eV per atom, and a compound could do the same.", "caveats": ["Spin–orbit coupling, which is left out, may narrow this gap. In our tests on 266 insulators with bismuth, pooled over methods from PBE and r²SCAN to hybrids and G₀W₀, it took 0.45 eV off the gap in the median, and up to 1.7.", "In our tests this functional took one or more elements, which it isn't run on, to energies that seem too low by over 0.1 eV per atom. A compound could do the same."]}, "values": {"volume_Å3_per_atom": 30.8, "density_g_per_cm3": 6.61, "formation_energy_eV_per_atom": -0.46, "band_gap_eV": 1.9, "least_direct_gap_eV": 1.92, "magnetic_order": "none"}, "structure": {"cell": {"a": 8.56, "b": 4.14, "c": 10.429}, "sites": [["Bi", "4c", 0.1268, 0.25, 0.1243], ["S", "4c", 0.3386, 0.25, 0.4542], ["I", "4c", 0.5148, 0.25, 0.8265]], "relaxed_in": "OFR2", "starting_structure": "a measured one from the Crystallography Open Database", "before_relaxation": {"space_group": "Pnma", "cell": {"a": 8.46, "b": 4.14, "c": 10.15}, "sites": [["Bi", "4c", 0.13, 0.25, 0.127], ["S", "4c", 0.325, 0.25, 0.46], ["I", "4c", 0.48, 0.25, 0.82]]}}, "measured": ["Measured at an unlisted temperature: a = 8.460 Å, b = 4.140 Å and c = 10.150 Å (Dönges, Zeitschrift für anorganische und allgemeine Chemie 263, 112, 1950; COD 1535800). The relaxed volume is 4.0% larger. In the measured cell, the relaxed fractional coordinates put the farthest atom 0.30 Å from its measured place. One Bi atom's 2 nearest I in the measured crystal lie at a mean of 3.00 Å, and in the relaxed one the same atoms lie at a mean of 3.19 Å. Either the calculation or the measurement may be at fault, since published coordinates are often much less sure than the cell."], "notes_on_the_results": {"notes": ["Relaxed BiSI: space group Pnma, 12 atoms in the primitive cell, 30.80 Å³ per atom, 6.61 g/cm³", "Neighbours: Bi has 3 S (1 at 2.60 and 2 at 2.74 Å) and 4 I (2 at 3.19 and 2 at 3.74 Å). S has 3 Bi (1 at 2.60 and 2 at 2.74 Å). I has 4 Bi (2 at 3.19 and 2 at 3.74 Å, the nearest two 81° apart). The shortest Bi–Bi distance is 3.96 Å.", "The strongest bonds, judged by their lengths, form chains, and the shortest contact between those is S–I at 3.59 Å.", "DFT ends in this structure both from the starting structure and from a learned potential's guess.", "Formation energy: −0.460 eV per atom, from rhombohedral Bi (space group R-3m), orthorhombic S₈ (space group Fddd) and solid I₂ (space group Cmce).", "Magnetism: no moments survive from a start with parallel spins.", "Band gap (OFR2): 1.90 eV, indirect, from a point near k = (0, 0, 0.41) to a point near k = (0.27, 0, 0.4). At their nearest, the two edges' k-points lie 0.19 Å⁻¹ apart. The least direct gap is 1.92 eV, at a point near k = (0.23, 0, 0.37). Spin–orbit coupling, which is left out, may narrow this gap. In our tests on 266 insulators with bismuth, pooled over methods from PBE and r²SCAN to hybrids and G₀W₀, it took 0.45 eV off the gap in the median, and up to 1.7. Here k is in the reciprocal axes of the conventional cell."]}, "run_times": {"this_calculation": ["VASP, OFR2 single point, 2 runs (12 atoms, 16 k-points, spin-polarised, light settings): 3.0 to 3.3 min each on 4 vCPUs.", "The learned potential PET-OMat, finite-difference Hessian to precondition DFT's relaxation, 3 runs (12 atoms): 8 to 9 s each on 4 vCPUs, summing to 25 s.", "VASP, OFR2 relaxation, 3 runs (12 atoms): from 3.6 min (60 k-points, 3 steps) to 6.5 min (16 k-points, 6 steps) on 16 vCPUs, summing to 14 min.", "VASP, OFR2 single point with band energies (12 atoms, 36 k-points, bands at 150 k-points): 7.1 min on 16 vCPUs (AMD EPYC).", "Together these used 6.1 vCPU-hours."]}}